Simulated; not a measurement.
{"formula": "SrSi2", "space_group": "I4_1/amd", "property": "Seebeck coefficient against doping and temperature", "of": {"carriers": "holes"}, "method": {"name": "Boltzmann equation at a constant relaxation time, on HSE06's bands with spin–orbit coupling, as our own script fitted them to its levels and r²SCAN's", "program": "The DFT code and BoltzTraP2 26.3.1", "known_error": "In our tests on five undoped semimetals at 300 K, it had the wrong sign in two, and missed the measured coefficients by 8 to 79 μV/K, while it gave another, Fe₂VAl, a false gap of about 1 eV. In later tests with the DFT code on ScAs and WSi₂, whose bands overlap by over 1 eV, it had the right signs, and missed their small coefficients by up to 7 μV/K. Our only test on a doped crystal whose bands overlap by over 0.1 eV in r²SCAN was Cu₃SbSe₄, which is really a semiconductor, and there it missed measured coefficients by up to 370 μV/K."}, "notes": ["Each mass is that of one parabolic band with as many holes and the same conductivity or Seebeck coefficient. Those are of the holes alone, and count the undoped crystal's own among them.", "The values without an axis are for grains of all orientations side by side.", "While one sign of carrier conducts, the coefficient depends on how the relaxation time changes with energy, and not on its length. The second set of values has scattering in proportion to the density of states, which in doped crystals missed measurements by more, nearly always falling short, and sometimes had the wrong sign. Among undoped semimetals it had the measured sign in CoSi, NbP, NbAs, TaAs and ScAs, but on r²SCAN's bands not in Fe₂VAl.", "Doping only moves the Fermi level in the static crystal's bands, which is crude at 10²¹ per cm³. Phonon drag and polarons are left out, and whether the crystal can be so doped or so heated isn't calculated.", "The remaining notes are on the crystal's structure and ground state.", "The measured crystal that matches it was made under high pressure, and may be only metastable at normal pressure.", "A real form can lie above another if it is made at high pressure or temperature. DFT can also misrank two forms, as r²SCAN puts rutile above anatase, and hcp Co above bcc."], "caution": "Some of these results are doubtful; see the notes after them.", "values": {"net_doping_per_cm3": [1e+18, 1e+19, 1e+20, 1e+21], "seebeck_coefficient_microvolt_per_K": {"300 K": [-1, -1, -1, 0], "600 K": [-3, -3, -3, -1], "900 K": [-3, -3, -3, -2]}, "seebeck_coefficient_with_scattering_by_density_of_states_microvolt_per_K": {"300 K": [-4, -4, -4, -5], "600 K": [-8, -8, -8, -9], "900 K": [-12, -12, -12, -12]}, "seebeck_coefficient_by_axis_microvolt_per_K": {"a": {"300 K": [-2, -2, -1, 0], "600 K": [-4, -4, -3, -2], "900 K": [-5, -5, -4, -3]}, "c": {"300 K": [0, 0, 0, -1], "600 K": [0, 0, 0, 0], "900 K": [1, 1, 1, 1]}}, "conductivity_over_relaxation_time_1e18_per_ohm_m_s": {"300 K": [300, 300, 300, 300], "600 K": [310, 310, 310, 300], "900 K": [310, 310, 310, 300]}, "conductivity_over_relaxation_time_by_axis_1e18_per_ohm_m_s": {"a": {"300 K": [370, 370, 370, 370], "600 K": [370, 370, 370, 370], "900 K": [380, 380, 380, 370]}, "c": {"300 K": [170, 170, 170, 170], "600 K": [170, 170, 170, 170], "900 K": [170, 170, 170, 170]}}, "undoped_seebeck_coefficient_microvolt_per_K": {"300 K": -1, "600 K": -3, "900 K": -3}, "undoped_seebeck_coefficient_with_scattering_by_density_of_states_microvolt_per_K": {"300 K": -4, "600 K": -8, "900 K": -12}, "undoped_seebeck_coefficient_by_axis_microvolt_per_K": {"a": {"300 K": -2, "600 K": -4, "900 K": -5}, "c": {"300 K": 0, "600 K": 0, "900 K": 1}}, "undoped_conductivity_over_relaxation_time_1e18_per_ohm_m_s": {"300 K": 300, "600 K": 310, "900 K": 310}, "undoped_conductivity_over_relaxation_time_by_axis_1e18_per_ohm_m_s": {"a": {"300 K": 370, "600 K": 370, "900 K": 380}, "c": {"300 K": 170, "600 K": 170, "900 K": 170}}, "undoped_carriers_of_each_sign_per_cm3": {"300 K": 1.7e+21, "600 K": 1.8e+21, "900 K": 1.8e+21}, "fermi_level_below_the_valence_band_top_eV": {"300 K": [0.59, 0.59, 0.6, 0.68], "600 K": [0.59, 0.59, 0.59, 0.68], "900 K": [0.58, 0.58, 0.59, 0.67]}, "conductivity_mass_in_electron_masses": {"300 K": [0.31, 0.32, 0.32, 0.35], "600 K": [0.31, 0.31, 0.32, 0.35], "900 K": [0.32, 0.32, 0.32, 0.36]}, "seebeck_mass_in_electron_masses": {"300 K": [0.71, 0.71, 0.74, 0.81], "600 K": [0.68, 0.68, 0.69, 0.75], "900 K": [0.69, 0.69, 0.69, 0.73]}, "overlap_of_these_bands_eV": 1.07}, "structure": {"origin_choice": 2, "cell": {"a": 4.446, "c": 13.826}, "sites": [["Sr", "4a", 0, 0.75, 0.125], ["Si", "8e", 0, 0.25, 0.291]], "relaxed_in": "r²SCAN", "starting_structure": "a measured one from the Crystallography Open Database"}, "ground_state": {"method": "r²SCAN", "program": "dft", "energy_above_hull_meV_per_atom": 11, "magnetic_order": "none"}, "notes_on_the_results": {"notes": ["The bands are r²SCAN's, corrected by a fit to HSE06's own levels at 79 k-points. Near the edges the fit misses a point that is left out of it by about 9 meV, on average.", "The bands have an overlap of 1.07 eV, against an overlap of 0.95 eV in r²SCAN with spin–orbit coupling. A narrow gap or an overlap can change much with the method, and these results with it.", "Within 0.3 eV of their top, the valence bands have maxima at a point near k = (0.19, 0, 0) (4 valleys) and at a point near k = (0.21, 0.2, 0.27) (8 valleys, 0.16 eV lower). Here k is in the reciprocal axes of the conventional cell. Valleys with a barrier of under 15 meV between them count as one.", "BoltzTraP2 interpolated the bands from 690 k-points that symmetry leaves distinct, and misses further points in and around the overlap by about 7 meV.", "If the real crystal has a gap, even HSE06 may leave it too narrow or closed, since the structure was relaxed without one, which can move the bonds that set it.", "The undoped crystal's own electrons and holes change the coefficient by 10 μV/K or more up to 10²¹ per cm³ at 300 K, up to 10²¹ at 600 K and up to 10²¹ at 900 K, and the second set's often at heavier doping and lower temperature too. Those values, of which some even have their sign reversed, hang on the overlap, and on giving electrons and holes the same relaxation time.", "The undoped values hang on the overlap, and the coefficient above all on the assumption that electrons and holes have the same relaxation time.", "No doping that was calculated gives the coefficient the carriers' own sign, so they have no power factor.", "The remaining notes are on the crystal's structure and ground state.", "The crystal lies 11 meV per atom above another structure of this formula, a measured one (COD 1542132) in space group P4_132."]}, "run_times": {"this_property": ["r²SCAN+SOC single point with band energies, 7 runs (6 atoms, 400 k-points): from 7 s (bands at 24 k-points) to 13 s (bands at 262 k-points) on 16 vCPUs (AMD EPYC), summing to 71 s.", "Gaussian-process model of a hybrid's correction to the bands, 4 runs: 1 to 2 s each on 4 vCPUs (AMD EPYC), summing to 7 s.", "HSE06+SOC single point with band energies, 3 runs (6 atoms, 75 k-points, light settings): from 32 s (bands at 20 k-points) to 46 s (bands at 27 k-points) on 16 vCPUs (AMD EPYC), summing to 1.9 min.", "BoltzTraP2, band interpolation and Boltzmann transport (6 atoms, 7 bands, 690 irreducible k-points): 18 s on 4 vCPUs (AMD EPYC).", "BoltzTraP2, band interpolation and search for valleys (6 atoms, 7 bands, 690 irreducible k-points): 15 s on 4 vCPUs (AMD EPYC).", "Together these used 52 vCPU-minutes."]}}